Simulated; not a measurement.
{"material": "amorphous In₆₄Sn₁₈Zn₁₃Si₅ oxide", "nominal_atomic_percent": {"In": 25.1, "O": 60.78, "Si": 1.96, "Sn": 7.06, "Zn": 5.1}, "how_its_cells_were_made": "The learned potential PET-MAD-S 1.6 cooled 6 melts of about 100 atoms (starting temperature 2900 to 3600 K) at 63 to 240 K/ps, with its pressure corrected to DFT's, to 45% of their starting temperature, and then to 300 K in a few ps. VASP, in r²SCAN+rVV10 without spin, then relaxed each glass's atoms and volume at 0 K. Springs kept the hot anions from pairing. So fast a quench leaves more disorder than a real glass has, and the composition may really crystallise or unmix.", "cell": "Number 3 of 6. One cell's values scatter about the glass's.", "atoms_in_the_cell": {"In": 24, "O": 59, "Si": 2, "Sn": 7, "Zn": 5}, "structure": {"method": "A learned potential's quench, last relaxed in r²SCAN+rVV10 by our DFT code.", "cubic_cell_side_angstrom": 10.836, "positions_angstrom": {"In": [[6.63, 1.4, 3.63], [5.3, 6.49, 5.93], [2.74, 5.25, 8.05], [0.16, 9.66, 1.45], [1.31, 5.87, 5.36], [0.63, 6.6, 2.25], [2.88, 3.31, 2.37], [4.03, 2.09, 5.58], [7.44, 1.21, 8.88], [1.32, 9.02, 4.52], [6.42, 9.09, 3.86], [8.23, 4.41, 0.18], [9.12, 7.6, 4.46], [7.19, 8.83, 6.95], [4.07, 9.54, 7.24], [9.21, 0.25, 6.2], [10.52, 0.41, 9.31], [3.71, 6.95, 2.54], [2.59, 8.65, 10.43], [8.04, 5.97, 7.79], [5.38, 3.62, 8.4], [10.5, 3.34, 7.8], [0.44, 8.19, 7.62], [8.07, 7.52, 0.89]], "O": [[0.33, 0.26, 5.16], [3.34, 0.69, 7.01], [8.05, 1.64, 5.08], [8.04, 4.33, 4.07], [4.2, 2.5, 9.86], [10.41, 2.97, 4.25], [6.17, 7.27, 7.88], [4.12, 10.11, 0.4], [3.95, 8.28, 8.93], [6.41, 0.57, 10.78], [0.88, 4.87, 7.09], [8.9, 4.29, 6.83], [4.68, 4.14, 1.47], [2.0, 10.53, 3.08], [2.15, 9.14, 6.47], [10.71, 10.14, 7.58], [4.51, 5.33, 9.27], [1.78, 8.15, 1.39], [6.38, 2.15, 7.27], [3.26, 6.23, 6.32], [9.51, 3.81, 1.86], [10.38, 5.55, 3.79], [1.21, 2.28, 1.77], [2.42, 2.52, 4.27], [8.09, 10.28, 7.96], [3.6, 3.39, 7.25], [2.32, 5.29, 1.96], [10.11, 0.55, 2.36], [9.77, 6.95, 8.47], [6.76, 10.59, 2.44], [9.12, 1.26, 10.6], [5.39, 8.7, 5.77], [7.76, 6.99, 5.92], [1.07, 10.18, 10.44], [10.06, 6.41, 0.69], [4.81, 0.46, 4.31], [9.27, 1.68, 7.81], [6.86, 3.15, 9.98], [1.49, 7.26, 9.14], [5.71, 3.2, 4.55], [7.69, 7.74, 2.96], [10.6, 8.43, 3.16], [1.76, 4.73, 9.88], [4.52, 8.8, 3.0], [5.16, 5.98, 3.83], [4.16, 6.96, 0.48], [6.33, 8.72, 10.62], [9.79, 4.26, 9.61], [1.06, 1.79, 8.32], [4.17, 1.62, 1.88], [7.4, 6.2, 9.92], [2.1, 7.11, 3.9], [9.14, 9.24, 0.54], [6.28, 4.82, 6.85], [7.2, 5.58, 1.53], [5.39, 10.45, 8.72], [8.19, 9.55, 5.15], [6.87, 2.75, 1.99], [0.04, 7.57, 5.7]], "Si": [[5.49, 10.1, 10.3], [9.59, 4.12, 3.47]], "Sn": [[5.46, 7.07, 9.74], [0.09, 5.92, 9.79], [0.72, 1.43, 3.57], [3.94, 10.61, 2.51], [6.25, 4.56, 2.92], [5.48, 2.39, 0.54], [7.4, 3.35, 5.92]], "Zn": [[10.24, 2.15, 1.08], [1.45, 0.28, 6.81], [2.93, 1.96, 8.58], [8.2, 10.81, 1.13], [3.33, 5.16, 0.15]]}}, "density": {"method": "The volume that VASP's r²SCAN+rVV10 gave after the learned potential's quench.", "known_error": "It was 4% from the measured density (root mean square) in 45 oxide glasses and dense films.", "g_per_cm3": 6.41}, "thermal_conductivity": {"method": "Calculated by the harmonic theory of Allen and Feldman, in r²SCAN+rVV10 without spin, by our plane-wave PAW DFT code. That relaxed the cell's atoms again at its volume, to 0.003 eV/Å, and found its force constants by perturbation theory, at 500 eV and Γ. They were interpolated to 4×4×4 wavevectors, with the long-ranged forces of the Born charges. A mode's diffusivity sums its couplings to the others by the heat flux, and we gave that sum's delta function a Gaussian's standard deviation of 1.1 meV, which is four spacings of the lower half of the modes. The modes have Bose–Einstein statistics, and the structure is frozen at every temperature. Anharmonicity, the long free paths of sound waves, any electrons' heat and a film's interfaces are left out.", "known_error": "It usually reads low, and it failed its check on films. For about 55 bulk oxide glasses at room temperature, it gave a median 0.8 of the measured value, and 0.65 to 1.1 for eight in ten. About a quarter of those were measured as diffusivities, which we multiplied by our own heat capacities. For 19 oxide and nitride films the median was 0.8 too, but that range was 0.5 to 1.6, and it predicted the changes between one laboratory's films no better than assuming none. In–Zn and In–Ga–Zn oxides read 0.45 to 0.75, and no oxide of Hf or Zr could be checked. Other temperatures are nearly unchecked, and the cold values can be much lower still, as Si₃N₄'s was at 100 K.", "at_300_k_w_per_m_k": 0.741, "along_x_y_and_z_at_300_k_w_per_m_k": [0.742, 0.713, 0.767], "by_temperature_w_per_m_k": {"100 K": 0.418, "150 K": 0.548, "200 K": 0.638, "250 K": 0.699, "300 K": 0.741, "400 K": 0.791, "500 K": 0.818, "600 K": 0.834}}, "dielectric_response": {"method": "Perturbation theory in r²SCAN+rVV10 by our DFT code, on a shifted 2×2×2 mesh, with the ions' part from the harmonic modes at Γ. One soft mode can dominate that part in a cell.", "known_error": "These weren't themselves checked against measurements. In 356 oxide cells both constants were a median 2% above those of a method in VASP, whose static constant erred by about 25% against measured oxides. That one was 1.6 to 1.8 times too high for five of nine films with much La or Zr, and only 0.4 to 0.6 of the four highest measured constants, those of Nb₂O₅, SrTa₂O₆, LaLuO₃ and a bismuth borate.", "electronic_dielectric_constant": 4.22, "static_dielectric_constant": 13.5, "mean_born_charges_e": {"In": 3.25, "O": -2.09, "Si": 3.4, "Sn": 3.99, "Zn": 2.13}}, "notes_on_the_results": {"remarks": ["1 of the 6 melts showed Bragg peaks at first, and ended amorphous only when cooled again, faster."]}, "run_times": ["r²SCAN+rVV10 relaxation, perturbation theory with a field and Allen–Feldman sums in our DFT code (97 atoms): 709 s on 16 vCPUs (AMD EPYC)."]}